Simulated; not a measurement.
{"formula": "La2Zn4InAl3", "space_group": "P-4m2", "property": "optical response and colour of a metal", "method": {"name": "r²SCAN", "program": "dft", "known_error": "In our tests on 21 metals, its reflectance near 633 nm missed the measured one by 4 percentage points in the median, but by 19 to 28 in copper, TiN and AuAl₂, and in an earlier test by 38 in VN."}, "notes": ["The spectrum is that of independent particles, without local fields or spin–orbit coupling. The free electrons' damping isn't calculated, but taken as 0.1 eV. The transitions between bands are smeared by 0.1 eV, and their lifetimes, which would smooth peaks and dips, are left out.", "A reflectance is a flat surface's at normal incidence, and the colour is that of its mirror reflection in daylight. They and ε are means over polarisations. The film is free-standing and has that mean ε, and the sunlight is AM1.5G. The sphere is far smaller than the wavelength, and a value for a range is a mean over photon energy.", "r²SCAN misplaces the f levels of La, so the transitions from or to them are unreliable.", "The lowest plasmon is taken as the first energy at which ε₁ rises through zero with an ε₂ under 2, or under 5 if that zero is sharp. The strongest peak of energy loss can lie far higher. Over 8 eV ε₁ often grazes zero, so the plasmon can be many eV wide, and another zero could have counted. Its energy hasn't been tested against measurement."], "values": {"unscreened_plasma_energy_of_free_electrons_eV": 4.67, "least_unscreened_plasma_energy_over_polarisations_eV": 3.7, "polarisation_of_plasmon_and_onset": "across c", "lowest_plasmon_eV": 12.95, "interband_onset_eV": null, "reflectance_percent": {"450 nm": 59, "550 nm": 58, "633 nm": 57, "650 nm": 57}, "permittivity_at_633_nm": {"ε1": 2.3, "ε2": 27}, "interband_ε2": {"0.5 eV": 26, "0.75 eV": 24, "1 eV": 27, "1.25 eV": 31, "1.5 eV": 24, "2 eV": 27, "3 eV": 17, "5 eV": 8.3}, "colour_CIELAB": {"L*": 80, "a*": 2, "b*": -1, "C*": 2}, "sunlight_absorbed_by_an_opaque_piece_percent": 41, "daylight_through_a_10_nm_film_percent": 18, "width_of_hyperbolic_range_eV": 0.0, "absorption_of_a_small_sphere_in_water_um2_per_um3": {"400 to 700 nm": 12, "700 to 1350 nm": 5.0}, "mean_interband_ε2_from_800_to_2500_nm": 26}, "structure": {"cell": {"a": 4.349, "c": 10.888}, "sites": [["La", "2g", 0, 0.5, 0.2393], ["Zn", "1a", 0, 0, 0], ["Zn", "1b", 0.5, 0.5, 0], ["Zn", "2g", 0, 0.5, 0.6455], ["In", "1c", 0.5, 0.5, 0.5], ["Al", "1d", 0, 0, 0.5], ["Al", "2g", 0, 0.5, 0.8744]], "relaxed_in": "r²SCAN", "starting_structure": "a calculated one from the Alexandria database"}, "ground_state": {"method": "r²SCAN", "program": "dft", "energy_above_hull_meV_per_atom": 29, "magnetic_order": "none"}, "notes_on_the_results": {"notes": ["The free electrons' plasma energy is 4.67 eV (5.1 across c and 3.7 along c). The plasmon is given for light polarised across c, where the crystal conducts best. That polarisation's ε₁ first rises through zero at 0.94 eV, but with an ε₂ of 28 that is too damped to count as a plasmon. The lowest zero that is sharp, or has little loss, is the plasmon at 12.95 eV.", "Up to 8 eV, the mean ε₂ of the transitions between bands has a local peak of 32 at 1.2 eV. For light polarised across c, the ε₂ of the transitions between bands is already over 1 at 0.3 eV, the lowest energy that is looked at, so no onset is given. A clear window, in which it stays under 1 just above the plasmon, is looked for only where the plasmon lies under 5 eV.", "At 633 nm, by axis, ε is 3.9 + 30i across c and −0.87 + 21i along c. Depending on the polarisation, it reflects 58% across c and 55% along c, a contrast of 3 points.", "The absorption of a small sphere of it in water has no strong, clear peak between 0.5 and 5 eV, but rises to 61 μm² per μm³ by 5 eV. The sphere's plasmon needs ε₁ near −3.5 and a small ε₂.", "From 2.49 eV to 2.91 eV, ε₁ is negative for one polarisation and positive for another, and that is the widest of several such stretches. But to count as hyperbolic it has to be larger in size than ε₂ in both, and no such range is 0.05 eV wide. Within that stretch it comes nearest at 2.70 eV, where ε is −7.3 + 23i across c and 0.98 + 17i along c."]}, "run_times": {"this_property": ["r²SCAN single point with independent-particle optics (10 atoms, 294 k-points, 147-point k-mesh for the optics, 131 bands, k·p interpolation between the k-points): 67 s on 4 vCPUs (AMD EPYC)."]}}